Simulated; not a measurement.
{"formula": "Cs2Te", "space_group": "Pnma", "property": "Bader charges", "method": {"name": "r²SCAN+rVV10, with Bader's analysis of the density", "program": "our DFT code", "known_error": "In our tests on over 100 crystals, our DFT code's and VASP's mean charges of an element differed by 0.01 e in the median, and by about 0.3 e at most, in perchlorates, where our DFT code's match a calculation with all the electrons."}, "notes": ["A Bader charge is not an oxidation state: in a salt it's usually smaller, and in an alloy it also counts how the atoms share the space.", "Our own script averages the atoms' charges, and gives any maximum of the density on a bond between two like atoms of a non-metal or metalloid to those atoms.", "The values leave out spin–orbit coupling.", "The remaining notes are on the crystal's structure and ground state.", "The gap in r²SCAN+rVV10 is typically 20 to 30% too narrow, by our tests.", "With spin–orbit coupling a gap in r²SCAN+rVV10 is usually too narrow, so it needn't be nearer the real one than the gap without."], "values": {"mean_charges_e": {"Cs": 0.72, "Te": -1.45}, "mean_basin_volumes_Å3": {"Cs": 41.5, "Te": 62.8}}, "structure": {"cell": {"a": 8.351, "b": 6.056, "c": 11.527}, "sites": [["Cs", "4c", 0.0289, 0.25, 0.2012], ["Cs", "4c", 0.1921, 0.25, 0.5755], ["Te", "4c", 0.233, 0.25, 0.8969]], "relaxed_in": "r²SCAN+rVV10", "starting_structure": "a calculated one from the Materials Project"}, "ground_state": {"method": "r²SCAN+rVV10", "program": "our DFT code", "energy_above_hull_meV_per_atom": 0, "magnetic_order": "none"}, "run_times": {"this_property": ["Our DFT code, r²SCAN+rVV10 single point with Bader charges (12 atoms, 72 k-points): 32 s on 4 vCPUs (AMD EPYC)."]}}